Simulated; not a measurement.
{"formula": "KCoRhCl6", "space_group": "C2", "property": "Bader charges", "method": {"name": "r²SCAN+U+rVV10 (U = 2.3 eV on Co), with Bader's analysis of the density", "program": "our DFT code", "known_error": "In our tests on over 100 crystals, our DFT code's and VASP's mean charges of an element differed by 0.01 e in the median, and by about 0.3 e at most, in perchlorates, where our DFT code's match a calculation with all the electrons."}, "notes": ["A Bader charge is not an oxidation state: in a salt it's usually smaller, and in an alloy it also counts how the atoms share the space.", "Our own script averages the atoms' charges, and gives any maximum of the density on a bond between two like atoms of a non-metal or metalloid to those atoms.", "The remaining notes are on the crystal's structure and ground state.", "The crystal's structure is within 0.1 Å of space group P312.", "In our tests on five chlorides and bromides, the gap in r²SCAN with a U was up to 1.5 eV too narrow.", "r²SCAN+U+rVV10 can choose the wrong magnetic order, or give one to a crystal that really has none.", "With a U, an order of the d orbitals can distort a crystal far more than it really does."], "caution": "The crystal's structure or ground state is in some doubt; see the notes after the results.", "structure": {"cell": {"a": 6.164, "b": 10.738, "c": 6.897, "beta": 90.07}, "sites": [["K", "2a", 0, 0, 0], ["Co", "2b", 0, 0.667, 0.5], ["Rh", "2b", 0, 0.334, 0.5], ["Cl", "4c", 0.1338, 0.4946, 0.6971], ["Cl", "4c", 0.1714, 0.1844, 0.6962], ["Cl", "4c", 0.1885, 0.8225, 0.6946]], "relaxed_in": "r²SCAN+U+rVV10 (U = 2.3 eV on Co)", "starting_structure": "a calculated one from the Alexandria database"}, "values": {"mean_charges_e": {"K": 0.88, "Co": 1.27, "Rh": 1.04, "Cl": -0.53}, "mean_basin_volumes_Å3": {"K": 21.7, "Co": 10.5, "Rh": 13.2, "Cl": 29.0}}, "ground_state": {"method": "r²SCAN+U+rVV10", "program": "our DFT code", "energy_above_hull_meV_per_atom": 25, "magnetic_order": "ferromagnetic", "kind_of_order_is_decided_in_this_method": false}, "notes_on_the_results": {"notes": ["The basins leave out 4% of the cell, where the density is under 0.001 electrons per bohr³.", "The remaining notes are on the crystal's structure and ground state.", "The crystal's relaxation began in space group P312 with 9 atoms in the primitive cell, and didn't keep that symmetry.", "The magnetic order is undecided, since the lowest states are too close to rank with confidence."]}, "run_times": {"this_property": ["Our DFT code, r²SCAN+U+rVV10 single point with Bader charges (9 atoms, 180 k-points, spin-polarised): 55 s on 16 vCPUs (Intel Xeon)."]}}